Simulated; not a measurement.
{"formula": "Ba2OI2", "space_group": "Ibam", "property": "band gap under pressure", "method": {"name": "r²SCAN+rVV10, from cells of slightly less and more volume with the shape and atoms relaxed, at 0 K", "program": "dft", "known_error": "In our tests of r²SCAN on nine mostly stiff crystals without moments, the gap's dE/d ln V was on average 1.0 eV from the measured one and its dE/dP 7 meV per GPa, though a soft crystal's error per GPa can be many times that."}, "notes": ["The slopes leave out spin–orbit coupling, which can change them.", "The remaining notes are on the crystal's structure and ground state.", "The gap in r²SCAN+rVV10 is typically 20 to 30% too narrow, by our tests.", "With spin–orbit coupling a gap in r²SCAN+rVV10 is usually too narrow, so it needn't be nearer the real one than the gap without."], "structure": {"cell": {"a": 7.445, "b": 14.012, "c": 6.794}, "sites": [["Ba", "8j", 0.174, 0.094, 0], ["O", "4a", 0, 0, 0.25], ["I", "8j", 0.1607, 0.3499, 0]], "relaxed_in": "r²SCAN+rVV10", "starting_structure": "a calculated one from the Materials Project"}, "values": {"gap_slope_with_pressure_meV_per_GPa": -134, "gap_slope_with_log_volume_eV": 3.67, "least_direct_gap_slope_with_log_volume_eV": 3.02, "hydrostatic_bulk_modulus_GPa": 27.3}, "ground_state": {"method": "r²SCAN+rVV10", "program": "dft", "energy_above_hull_meV_per_atom": 0, "band_gap_eV": 3.2, "band_gap_with_spin_orbit_eV": 3.08, "magnetic_order": "none"}, "notes_on_the_results": {"notes": ["With 2% less and more volume (steps of 0.02 in ln V), and the shape and atoms relaxed, the pressure changes by +0.58 and −0.52 GPa, which is a bulk modulus of 27.3 GPa. Each 1% of volume changes a by 0.54%, b by 0.24% and c by 0.21%.", "The r²SCAN+rVV10 gap changes by −75 meV when squeezed and by +72 meV when stretched, so dE/d ln V is 3.67 eV and dE/dP is −134.2 meV per GPa.", "The least direct gap changes by −61 meV when squeezed and by +60 meV when stretched, so its dE/d ln V is 3.02 eV and its dE/dP is −110.3 meV per GPa."]}, "run_times": {"this_property": ["r²SCAN+rVV10 relaxation in a fixed cell, 6 runs (10 atoms, 135 k-points): from 8 s (1 step) to 17 s (3 steps) on 16 vCPUs, summing to 75 s.", "r²SCAN+rVV10 single point with band energies, 3 runs (10 atoms, 32 k-points): from 25 s (bands at 26 k-points) to 31 s (bands at 38 k-points) on 4 vCPUs (Intel Xeon), summing to 82 s.", "Together these used 25 vCPU-minutes."]}}